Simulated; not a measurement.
{"formula": "CaAgP", "space_group": "P4/nmm", "property": "Bader charges", "method": {"name": "r²SCAN, with Bader's analysis of the density", "program": "our DFT code", "known_error": "In our tests on over 100 crystals, our DFT code's and VASP's mean charges of an element differed by 0.01 e in the median, and by about 0.3 e at most, in perchlorates, where our DFT code's match a calculation with all the electrons."}, "notes": ["A Bader charge is not an oxidation state: in a salt it's usually smaller, and in an alloy it also counts how the atoms share the space.", "Our own script averages the atoms' charges, and gives any maximum of the density on a bond between two like atoms of a non-metal or metalloid to those atoms."], "structure": {"origin_choice": 2, "cell": {"a": 4.159, "c": 7.108}, "sites": [["Ca", "2c", 0.25, 0.25, 0.3336], ["Ag", "2a", 0.75, 0.25, 0], ["P", "2c", 0.25, 0.25, 0.7468]], "relaxed_in": "r²SCAN", "starting_structure": "a calculated one from the Alexandria database"}, "values": {"mean_charges_e": {"Ca": 1.42, "Ag": 0.02, "P": -1.44}, "mean_basin_volumes_Å3": {"Ca": 13.9, "Ag": 18.3, "P": 29.3}}, "ground_state": {"method": "r²SCAN", "program": "our DFT code", "energy_above_hull_meV_per_atom": 62, "magnetic_order": "none"}, "notes_on_the_results": {"notes": ["The remaining notes are on the crystal's structure and ground state.", "The crystal lies 62 meV per atom above another structure of this formula, a measured one (COD 7209300) in space group P-62m.", "At its size, the gap in r²SCAN is typically 20 to 40% too narrow, by our tests, and can be under half the real one."]}, "run_times": {"this_property": ["Our DFT code, r²SCAN single point with Bader charges (6 atoms, 294 k-points): 6 s on 4 vCPUs (Intel Xeon)."]}}